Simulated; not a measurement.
{"material": "amorphous SiO₂/largely crystalline HfO₂ with an oxide layer of 75% Y and 25% B", "family": "dipole layers between amorphous silica and largely crystalline hafnia", "design": {"dopant": "Y", "codopant": "B", "share": 25}, "added_cations_1e14_per_cm2": {"B": 1.81, "Y": 5.44}, "method": "Learned potentials made this structure. NEP89 quenched the two films, and PET-MAD relaxed them, and then, with every mass set to 25 u, melted the middle of the stack at 5000 K, held it at 3200 K for 4.5 ps, cooled it to 1400 K in 9 ps and then to 100 K, and relaxed it. r²SCAN at 500 eV (PAW, Γ point, dipole correction) then relaxed it for up to 12 steps, towards 0.12 eV/Å. Atoms tagged 0 stayed where the potentials put them, and those tagged 2 moved as one body. The undoped stacks' and crystalline oxides' values were calculated beforehand in the DFT code, with the same PAW files. A threshold shift is the vacuum step of a blank, which is the same stack with a layer of HfO₂, less this stack's.", "check_against_measurements": "This method missed its check: for six elements, differences between mean shifts were 0.32 V off, where 0.25 was allowed and predicting no change gives 0.44. That supports a large change's direction, and not its size. The other quantities are unchecked. No measured shift was compared for B. Measured with Y alone, in other stacks: −0.14 V for 0.1 nm of its oxide, and −0.22 V for 0.7 nm (Zheng et al., IEEE Transactions on Electron Devices, 2022).", "limits": "There is no silicon channel, gate metal or fixed charge, and the layer was put at the interface by hand. The potentials have no explicit long-range electrostatics. PET-MAD's energies favour large dipoles more than r²SCAN's do, so it probably exaggerates differences between layers. The slab's free faces can set its gap. The melt's height is fixed by an assumed volume for each oxide, which the added thickness mostly repeats.", "note": "This is one small glass. Its step scatters from glass to glass by 0.6 to 1.2 V, depending on the layer, so only the mean of many is a prediction. A state's shares are as the DFT code divides it among the atoms, and another division would give other shares.", "zero_of_the_shifts": "The blank only adds HfO₂ to HfO₂, which should shift nothing, yet its vacuum step lies 0.26 ± 0.05 V from that of the stack with no layer, for an unknown cause. So the zero of these shifts is unsure by about that much, and those from the blank were mostly more negative than the measured ones.", "threshold_shift_of_all_cells_V": {"mean": -0.289, "standard_error": 0.069, "cells": 127, "mean_from_the_stack_with_no_layer": -0.021}, "r2SCAN": {"vacuum_step_hafnia_less_silica_eV": -0.966, "slab_gap_eV": 4.464, "highest_filled_state_shares": {"O": 0.95, "Si": 0.04, "Hf": 0.01, "Y": 0.01, "B": 0.0}, "lowest_empty_state_shares": {"O": 0.42, "Si": 0.0, "Hf": 0.56, "Y": 0.02, "B": 0.0}, "threshold_shift_V": -0.373, "largest_force_left_eV_per_angstrom": 0.163, "dopants": {"B": {"effective_coordination_number": 2.98, "oxygen_bond_angstrom": 1.378, "share_of_its_oxygens_on_Si": 0.17, "share_of_its_oxygens_on_Hf": 0.33}, "Y": {"effective_coordination_number": 5.57, "oxygen_bond_angstrom": 2.288, "share_of_its_oxygens_on_Si": 0.54, "share_of_its_oxygens_on_Hf": 0.5}}, "Si_O_Si_bridges": 40, "oxygens_on_one_Si": 16, "O_O_bonds": 0}, "structure_from_the_learned_potentials": {"cell_angstrom": [10.5, 10.5, 29.0], "elements": "O Si O O O O Si O O O Si O O O Si O O Si O Si O Si O O O Si O Si Si O Si Si O O O O Si O O O O O Si O O O O O Si Si Si Si O O O O O O O O Si O O Si Si Si O O Si O Si O Hf O O O Hf Hf Hf O O O Hf Hf O O O Hf Hf O O Hf O O O O Hf O O Hf Hf Hf O O O O O O Hf O Hf O O O O O Hf O Hf Hf O Hf O Hf O O O O O O Hf O Hf O O O O O Hf Hf O O O O O Y O O O Y O Y B Y O O Y O O O B Y O O", "tags": "10101111011001011011101010001011110111000010000100101010010000010110110022222221112212211212111112211222112221112121212121212121221122121211121111111111111111111111", "positions_angstrom": [[6.2, 1.959, 15.883], [9.276, 6.598, 8.909], [1.74, 10.489, 10.81], [2.996, 5.014, 5.192], [8.557, 1.522, 13.724], [6.689, 7.574, 14.41], [2.494, 3.275, 12.27], [10.374, 10.36, 12.711], [1.563, 6.036, 6.923], [8.412, 6.323, 10.288], [1.156, 9.581, 12.018], [9.256, 2.443, 7.476], [2.486, 1.594, 8.916], [5.128, 9.342, 13.261], [8.118, 1.306, 7.365], [8.207, 0.393, 11.214], [4.542, 3.914, 14.826], [5.619, 5.34, 8.463], [4.27, 0.899, 10.954], [3.028, 0.463, 9.977], [8.834, 2.393, 16.834], [3.418, 9.474, 7.446], [3.406, 9.286, 15.354], [8.483, 7.932, 8.391], [3.845, 7.128, 13.749], [4.455, 5.193, 5.895], [5.246, 6.572, 5.532], [1.819, 4.564, 6.259], [6.562, 8.594, 13.115], [4.248, 5.209, 7.553], [3.68, 8.724, 13.838], [0.142, 3.392, 10.343], [7.046, 5.182, 12.4], [6.611, 7.641, 11.786], [0.328, 7.123, 8.855], [9.181, 2.572, 10.356], [8.802, 0.26, 12.731], [7.681, 4.337, 15.214], [0.644, 3.569, 8.764], [4.739, 2.2, 7.609], [10.146, 8.079, 6.481], [4.772, 8.794, 6.87], [6.993, 6.168, 11.097], [6.522, 4.073, 7.944], [7.016, 1.912, 6.331], [3.622, 9.763, 9.049], [6.17, 6.789, 7.991], [6.517, 2.379, 11.033], [5.922, 2.996, 6.853], [5.887, 7.631, 6.617], [7.802, 1.668, 10.299], [8.675, 8.676, 6.965], [2.406, 9.352, 13.045], [8.685, 10.321, 7.014], [0.938, 5.63, 15.721], [0.257, 4.085, 6.156], [2.465, 3.141, 6.781], [4.034, 3.359, 11.636], [2.119, 8.528, 7.299], [7.323, 1.287, 8.78], [10.026, 3.853, 7.61], [3.101, 0.407, 6.713], [5.366, 3.873, 5.593], [5.05, 2.095, 11.731], [0.922, 7.451, 7.362], [5.029, 2.371, 14.833], [3.746, 1.762, 15.63], [9.201, 5.213, 8.01], [8.068, 3.843, 16.691], [5.822, 5.539, 10.084], [3.167, 1.871, 7.461], [7.318, 8.254, 6.127], [9.816, 2.26, 22.278], [8.461, 9.264, 23.739], [3.21, 5.76, 23.749], [8.461, 5.759, 23.74], [9.829, 5.759, 22.272], [7.159, 4.007, 23.378], [9.828, 9.261, 22.27], [9.488, 7.658, 18.184], [5.76, 6.525, 16.221], [4.353, 9.331, 20.099], [1.914, 7.509, 23.379], [7.166, 7.51, 23.37], [1.823, 5.706, 19.652], [8.402, 0.524, 21.789], [6.011, 2.262, 23.807], [0.361, 2.011, 18.042], [8.202, 7.424, 19.706], [3.152, 4.002, 21.798], [1.354, 3.779, 17.878], [1.906, 0.512, 23.386], [9.843, 5.898, 13.879], [1.76, 2.125, 19.687], [9.503, 5.715, 20.138], [6.99, 2.335, 19.778], [5.676, 9.158, 18.428], [0.758, 2.26, 23.808], [5.681, 4.008, 21.994], [5.526, 2.253, 18.375], [2.79, 3.942, 19.575], [4.576, 5.76, 22.276], [0.433, 4.007, 21.996], [6.021, 5.765, 23.798], [1.437, 2.799, 11.104], [6.938, 5.582, 19.838], [3.165, 7.512, 21.794], [5.68, 0.514, 21.994], [4.564, 2.261, 22.285], [1.764, 9.225, 20.142], [2.919, 0.413, 19.754], [4.3, 5.765, 20.093], [6.022, 9.258, 23.8], [4.29, 7.546, 18.215], [5.691, 7.512, 21.982], [9.461, 0.199, 18.004], [7.159, 0.513, 23.377], [7.076, 9.317, 19.887], [4.576, 9.262, 22.278], [2.767, 0.296, 16.403], [3.202, 2.263, 23.767], [2.892, 7.472, 19.663], [8.403, 4.001, 21.79], [8.235, 4.088, 19.648], [0.769, 5.764, 23.803], [1.608, 7.775, 18.055], [3.21, 9.263, 23.75], [4.316, 2.155, 20.055], [0.432, 0.514, 21.995], [3.151, 0.524, 21.799], [5.482, 5.829, 18.373], [10.451, 3.786, 14.656], [1.908, 4.007, 23.385], [8.453, 2.262, 23.758], [0.651, 8.158, 11.541], [0.443, 7.511, 21.985], [6.746, 0.522, 18.043], [8.416, 7.512, 21.785], [8.167, 0.55, 19.628], [0.282, 9.144, 18.682], [9.52, 9.293, 20.226], [0.768, 9.257, 23.801], [4.253, 3.972, 18.149], [6.37, 8.969, 16.336], [9.554, 2.295, 19.835], [0.775, 6.224, 12.292], [9.025, 4.708, 17.726], [4.138, 0.45, 17.986], [2.216, 4.748, 12.888], [5.443, 5.684, 14.096], [1.561, 0.181, 18.107], [7.837, 0.586, 16.005], [6.268, 7.726, 15.772], [2.093, 3.456, 15.24], [6.749, 3.921, 17.748], [10.221, 4.666, 11.241], [0.429, 5.888, 17.898], [6.751, 7.442, 18.35], [5.384, 1.845, 13.326], [1.196, 1.603, 16.187], [0.048, 5.165, 14.809], [8.707, 3.855, 13.314], [7.833, 9.582, 13.383], [2.405, 2.251, 13.479]]}, "structure_after_r2SCAN": {"cell_angstrom": [10.5, 10.5, 29.0], "elements": "O Si O O O O Si O O O Si O O O Si O O Si O Si O Si O O O Si O Si Si O Si Si O O O O Si O O O O O Si O O O O O Si Si Si Si O O O O O O O O Si O O Si Si Si O O Si O Si O Hf O O O Hf Hf Hf O O O Hf Hf O O O Hf Hf O O Hf O O O O Hf O O Hf Hf Hf O O O O O O Hf O Hf O O O O O Hf O Hf Hf O Hf O Hf O O O O O O Hf O Hf O O O O O Hf Hf O O O O O Y O O O Y O Y B Y O O Y O O O B Y O O", "tags": "10101111011001011011101010001011110111000010000100101010010000010110110022222221112212211212111112211222112221112121212121212121221122121211121111111111111111111111", "positions_angstrom": [[6.187, 1.49, 15.766], [9.276, 6.598, 8.909], [1.663, 10.443, 10.727], [2.996, 5.014, 5.192], [8.471, 1.289, 13.58], [6.358, 7.176, 13.979], [2.622, 3.127, 12.233], [10.259, 10.113, 12.6], [1.563, 6.036, 6.923], [8.407, 6.199, 10.234], [1.105, 9.484, 11.914], [9.256, 2.443, 7.476], [2.486, 1.594, 8.916], [4.998, 9.128, 12.966], [8.118, 1.306, 7.365], [8.197, 0.223, 11.065], [4.575, 3.552, 14.735], [5.619, 5.34, 8.463], [4.241, 0.877, 10.9], [2.984, 0.441, 9.957], [8.856, 1.815, 16.556], [3.418, 9.474, 7.446], [3.452, 8.74, 15.124], [8.483, 7.932, 8.391], [3.416, 6.978, 13.11], [4.455, 5.193, 5.895], [5.246, 6.572, 5.532], [1.819, 4.564, 6.259], [6.432, 8.382, 12.879], [4.248, 5.209, 7.553], [3.552, 8.533, 13.515], [0.224, 3.399, 10.353], [6.974, 5.071, 12.285], [6.6, 7.594, 11.48], [0.328, 7.123, 8.855], [9.243, 2.534, 10.464], [8.707, 0.045, 12.604], [7.749, 3.853, 14.989], [0.644, 3.569, 8.764], [4.739, 2.2, 7.609], [10.146, 8.079, 6.481], [4.772, 8.794, 6.87], [6.981, 6.066, 11.006], [6.522, 4.073, 7.944], [7.016, 1.912, 6.331], [3.622, 9.763, 9.049], [6.17, 6.789, 7.991], [6.6, 2.296, 11.042], [5.922, 2.996, 6.853], [5.887, 7.631, 6.617], [7.868, 1.603, 10.285], [8.675, 8.676, 6.965], [2.309, 9.44, 13.012], [8.685, 10.321, 7.014], [1.11, 5.16, 15.525], [0.257, 4.085, 6.156], [2.465, 3.141, 6.781], [4.214, 3.312, 11.694], [2.119, 8.528, 7.299], [7.323, 1.287, 8.78], [10.026, 3.853, 7.61], [3.101, 0.407, 6.713], [5.366, 3.873, 5.593], [5.131, 1.963, 11.693], [0.922, 7.451, 7.362], [5.052, 2.019, 14.728], [3.759, 1.329, 15.431], [9.201, 5.213, 8.01], [8.125, 3.279, 16.412], [5.744, 5.474, 10.065], [3.167, 1.871, 7.461], [7.318, 8.254, 6.127], [9.878, 1.623, 21.904], [8.523, 8.627, 23.365], [3.272, 5.123, 23.375], [8.522, 5.122, 23.366], [9.89, 5.122, 21.898], [7.221, 3.37, 23.004], [9.89, 8.624, 21.896], [9.536, 7.041, 17.836], [5.542, 6.011, 15.753], [4.395, 8.706, 19.737], [1.976, 6.872, 23.005], [7.228, 6.873, 22.996], [1.899, 5.073, 19.351], [8.464, -0.113, 21.414], [6.073, 1.625, 23.433], [0.379, 1.407, 17.731], [8.227, 6.79, 19.321], [3.214, 3.365, 21.424], [1.412, 3.166, 17.521], [1.968, -0.125, 23.012], [9.957, 5.651, 13.814], [1.805, 1.51, 19.337], [9.57, 5.09, 19.78], [7.044, 1.709, 19.426], [5.714, 8.52, 18.066], [0.82, 1.623, 23.434], [5.743, 3.371, 21.62], [5.588, 1.641, 18.02], [2.868, 3.312, 19.231], [4.638, 5.123, 21.902], [0.494, 3.37, 21.621], [6.082, 5.128, 23.424], [1.576, 2.814, 11.021], [6.992, 4.996, 19.486], [3.227, 6.875, 21.42], [5.742, -0.123, 21.62], [4.626, 1.624, 21.911], [1.802, 8.615, 19.787], [2.967, -0.205, 19.394], [4.372, 5.121, 19.717], [6.084, 8.622, 23.426], [4.334, 6.926, 17.88], [5.753, 6.875, 21.608], [9.486, -0.424, 17.617], [7.221, -0.124, 23.003], [7.128, 8.651, 19.508], [4.638, 8.625, 21.904], [2.78, -0.2, 16.081], [3.264, 1.626, 23.393], [2.942, 6.859, 19.314], [8.465, 3.364, 21.416], [8.258, 3.474, 19.315], [0.831, 5.127, 23.428], [1.66, 7.147, 17.732], [3.272, 8.626, 23.376], [4.357, 1.54, 19.7], [0.494, -0.123, 21.621], [3.213, -0.113, 21.425], [5.518, 5.212, 17.989], [10.506, 3.438, 14.371], [1.97, 3.37, 23.011], [8.515, 1.625, 23.384], [0.772, 8.002, 11.469], [0.505, 6.874, 21.611], [6.784, -0.109, 17.719], [8.478, 6.875, 21.411], [8.212, -0.091, 19.271], [0.332, 8.53, 18.316], [9.575, 8.69, 19.853], [0.83, 8.62, 23.427], [4.292, 3.345, 17.774], [6.29, 8.413, 15.993], [9.601, 1.648, 19.494], [1.079, 6.166, 12.427], [9.104, 4.099, 17.44], [4.174, -0.155, 17.637], [2.486, 4.564, 12.972], [4.909, 5.311, 13.577], [1.591, -0.412, 17.755], [7.843, 0.063, 15.71], [6.069, 7.212, 15.375], [2.082, 3.008, 15.173], [6.815, 3.358, 17.471], [10.39, 4.682, 11.249], [0.467, 5.277, 17.678], [6.808, 6.799, 17.903], [5.454, 1.53, 13.228], [1.175, 1.047, 15.852], [0.158, 4.789, 14.626], [8.714, 3.716, 13.1], [7.704, 9.358, 13.275], [2.485, 1.974, 13.289]]}, "run_times": ["melt and quench of 2 cells with the learned potential PET-MAD, 64 runs (164 atoms): 1,966 to 5,581 s each on 4 vCPUs (AMD EPYC, Intel Xeon).", "r²SCAN relaxation, 127 runs (164 atoms): 121 to 955 s each on 16 vCPUs (AMD EPYC, Intel Xeon).", "HSE06 single point, 4 runs (164 atoms): 541 to 671 s each on 16 vCPUs (AMD EPYC)."]}